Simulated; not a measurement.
{"formula": "Pd3AuZn8", "space_group": "C2/m", "property": "Mössbauer parameters", "of": {"nucleus": "197Au"}, "method": {"name": "r²SCAN", "program": "dft", "known_error": "Those of linear gold(I) were 11 to 38% too small, and those of square-planar gold(III) up to 1.9 mm/s off, most of all where the measured one is near zero."}, "notes": ["Spin–orbit coupling is left out, which can move the gradients at and beside Au. In our tests it moved some heavy elements' by next to nothing, and Bi's in Bi₂Se₃ by over half."], "values": {"sites": {"Au": {"isomer_shift_mm_per_s": null, "quadrupole_splitting_mm_per_s": -1.8, "Vzz_1e21_V_per_m2": -16.9, "asymmetry": 0.01, "Vzz_axis": "towards a neighbouring Pd"}}}, "structure": {"cell": {"a": 5.51, "b": 8.389, "c": 7.396, "beta": 88.58}, "sites": [["Pd", "2a", 0, 0, 0], ["Pd", "4h", 0, 0.2452, 0.5], ["Au", "2b", 0, 0.5, 0], ["Zn", "4i", 0.1804, 0, 0.6691], ["Zn", "4i", 0.3165, 0, 0.3464], ["Zn", "8j", 0.2038, 0.2465, 0.171]], "relaxed_in": "r²SCAN", "starting_structure": "a calculated one from the Alexandria database"}, "ground_state": {"method": "r²SCAN", "program": "dft", "energy_above_hull_meV_per_atom": 64, "magnetic_order": "none"}, "notes_on_the_results": {"notes": ["The parameters are for atoms at rest. Velocities are for the γ ray of 77.3 keV. The splitting has the sign of eQVzz, for the ground level's tabulated quadrupole moment Q of +547 mb (Stone, IAEA, INDC(NDS)-0833, 2021).", "At Au the isomer shift comes out as +1.79 mm/s.", "By Löwdin's projections in the DFT code, Au's d orbitals hold 9.76 electrons, and dxy + dx²−y² − (dxz + dyz)/2 − dz² is +0.01, with z along the axis of Vzz. These counts move charge from anions to cations, so they compare only between sites with like neighbours, and to about 0.03 electron. A positive imbalance makes Vzz more positive, but uneven p orbitals, which aren't counted, often outweigh it.", "The isomer shift is against a source in Pt, from the density at the nucleus by a straight line that is fitted to the measured shifts of 12 sites. It misses those by nearly a fifth of their range, so the shift isn't given as a value."]}, "run_times": {"this_property": ["r²SCAN single point with electric field gradients (12 atoms, 1,183 k-points): 23 s on 16 vCPUs (Intel Xeon).", "r²SCAN single point with electric field gradients on a coarser k-mesh as a check (12 atoms, 540 k-points): 44 s on 4 vCPUs (Intel Xeon).", "r²SCAN single point (12 atoms, 540 k-points): 19 s on 16 vCPUs (AMD EPYC).", "Together these used 14 vCPU-minutes."]}}